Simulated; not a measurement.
{"formula": "HfH2", "space_group": "I4/mmm", "property": "dilute substitutional solute", "of": {"solute": "Y", "on_the_site_of": "Hf"}, "method": {"name": "r²SCAN supercell, relaxed in a fixed cell and corrected for its strain", "program": "dft", "known_error": "In pure non-magnetic metals, plain r²SCAN missed 22 measured heats of solution by 0.13 eV on average and up to 0.5, 32 changes of volume by 0.6 Å³ and up to 3.8, with transition metals' the worst, and 18 bindings with a vacancy by 0.07 eV and up to 0.2, and all three heats at saturation were 0.3 to 0.7 eV too high; no compound was checked."}, "notes": ["One atom of Y took the place of one of Hf in a supercell of 81 atoms that repeats every 9.8 Å, and the atoms were relaxed in the fixed cell.", "The values leave out spin–orbit coupling."], "values": {"replaces": "Hf", "heat_of_solution_from_its_element_eV": -0.81, "chemical_potential_of_the_replaced_atom_for_that_heat_from_its_element_eV": -0.38, "heat_of_solution_at_saturation_eV": 0.37, "change_of_volume_Å3_per_solute_atom": 7.1}, "structure": {"cell": {"a": 3.465, "c": 4.308}, "sites": [["Hf", "2a", 0, 0, 0], ["H", "4d", 0, 0.5, 0.25]], "relaxed_in": "r²SCAN", "starting_structure": "a measured one from the Crystallography Open Database"}, "ground_state": {"method": "r²SCAN", "program": "dft", "energy_above_hull_meV_per_atom": 0, "magnetic_order": "none"}, "notes_on_the_results": {"notes": ["Its heat of solution on Hf is −0.81 eV, counted from hcp Y (space group P6_3/mmc, ferromagnetic in r²SCAN, unlike the real metal; the moments lower that metal by about 40 meV per Y atom), so dissolving it gives off heat. By these energies the host can't form from its gas at 1000 K and 1 bar, so that is in the growth that needs the least of it, with a chemical potential, counted from the element at 0 K, of −0.38 eV for Hf, in equilibrium with solid Hf₂H₃ (structure by analogy). At saturation the heat on Hf is 0.37 eV, with chemical potentials, counted from the elements at 0 K, of −1.18 eV for Y and −0.38 eV for Hf, in equilibrium with solid Hf₂H₃ (structure by analogy) and solid YH₂ from the Materials Project. That heat depends on how stable solid Hf₂H₃ really is, for which only a predicted structure was used. The higher the heat at saturation, the less dissolves there. The other elements' sites weren't calculated, and may be cheaper.", "Relaxing moves the nearest atoms: 8 H by 0.12 Å outwards. The Y stays on the site, and as nearest neighbours has 8 H at 2.16 Å. By the cell's stress and the host's bulk modulus, each atom of Y would swell the crystal by 7.1 Å³, or 82% of a mean atom's volume. For the fixed cell's strain, 0.02 eV has been taken off its energy there. For a large misfit, larger cells changed the heats by up to 0.2 eV in our three tests, and may change them by more. This state has no moments, and no run started with one on the solute.", "No site between the atoms was calculated. The cell was relaxed again after the Y had been pushed 0.3 Å off its place, so that no symmetry could hold it. That gained no more than 0.02 eV. A lower form may still have been missed. Zero-point motion and the entropy of vibrations are left out."]}, "run_times": {"this_property": ["Choice of a supercell: 3 s on 16 vCPUs (AMD EPYC).", "r²SCAN single point, 3 runs (3 atoms, 5,184 k-points): 10 to 12 s each on 4 vCPUs (Intel Xeon), summing to 33 s.", "r²SCAN single point (81 atoms, 192 k-points): 45 s on 16 vCPUs (Intel Xeon).", "r²SCAN relaxation in a fixed cell, 3 runs (81 atoms, 3×3×3 k-mesh): from 15 s to 91 s (both of those: 5 steps) on 16 vCPUs, summing to 2.1 min.", "Together these used 48 vCPU-minutes.", "Its runs, timed or not, include those on the perfect crystal, but not any shared ones behind its elements' energies and its competing phases."]}}